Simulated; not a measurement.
{"formula": "Ag2PdBr8", "space_group": "C2/m", "property": "band gap", "method": {"name": "HSE06, without phonons or spin–orbit coupling, but for the values that name the coupling", "program": "dft", "known_error": "In our tests on nine compounds of Pd, Pt or Ir without moments, none an oxide, fluoride or chloride, HSE06 missed the measured gap by 0.3 eV on average, either way."}, "notes": ["HSE06's band edges were sought on its k-mesh, at points where the ground state's bands lie at or near their edges, and where its own levels pointed to a narrower gap. So a place that symmetry doesn't fix is usually taken from those bands, and is only rough.", "Coordinates of k are in the reciprocal axes of the conventional cell."], "caution": "The crystal's structure or ground state is in some doubt; see the notes after the results.", "values": {"band_gap_eV": 1.3, "gap_type": "indirect", "valence_top_at": "near k = (0.05, 0, 0.27)", "conduction_bottom_at": "near k = (0.86, 0.02, −0.18)", "least_direct_gap_eV": 1.46, "least_direct_gap_at": "zone-boundary point k = (0.5, 0.5, 0)", "band_gap_with_spin_orbit_eV": 1.27}, "structure": {"cell": {"a": 10.761, "b": 10.017, "c": 6.828, "beta": 113.5}, "sites": [["Ag", "4i", 0.1464, 0, 0.5675], ["Pd", "2a", 0, 0, 0], ["Br", "4i", 0.2404, 0, 0.2729], ["Br", "4i", 0.4086, 0, 0.8245], ["Br", "8j", 0.0653, 0.1764, 0.8028]], "relaxed_in": "r²SCAN+rVV10", "starting_structure": "a calculated one from the Alexandria database"}, "ground_state": {"method": "r²SCAN+rVV10", "program": "dft", "energy_above_hull_meV_per_atom": 82, "band_gap_eV": 0.53, "magnetic_order": "none"}, "notes_on_the_results": {"notes": ["The gap with spin–orbit coupling is HSE06's, less the 0.03 eV that the coupling takes from the gap in r²SCAN on this structure.", "The remaining notes are on the crystal's structure and ground state.", "The crystal's relaxation moved far from the starting structure."]}, "run_times": {"this_property": ["HSE06 single point with band energies (11 atoms, 48 k-points, bands at 8 k-points): 18 s on 16 vCPUs (AMD EPYC).", "r²SCAN single point, 2 runs (11 atoms): 15 s (120 k-points) and 18 s (36 k-points) on 4 vCPUs.", "r²SCAN single point with band energies (11 atoms, 75 k-points, bands at 116 k-points): 18 s on 16 vCPUs (Intel Xeon).", "r²SCAN single point with band energies, 2 runs (11 atoms, 75 k-points): 33 s (bands at 15 k-points) and 37 s (bands at 33 k-points) on 4 vCPUs (Intel Xeon).", "r²SCAN+SOC single point with band energies (11 atoms, 48 k-points, with a search for the band edges over many further k-points): 7 s on 16 vCPUs (AMD EPYC).", "Together these used 18 vCPU-minutes.", "Of these, the runs added for a study of the band edges with spin–orbit coupling (methods run: r²SCAN, r²SCAN+SOC) used 14 vCPU-minutes.", "A calculation may also rest on runs that weren't added for it."]}}